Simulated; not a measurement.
{"formula": "Zr2MnPt", "space_group": "P4/mmm", "property": "electric field gradients and quadrupole couplings", "method": {"name": "r²SCAN", "program": "dft", "known_error": "These runs use the DFT code's usual PAW data, as the ground state did."}, "notes": ["The gradients are for atoms at rest. Vzz is the tensor's principal value of largest size. A coupling is the size of eQVzz/h, for the isotope's tabulated quadrupole moment Q (Stone, IAEA, INDC(NDS)-0833, 2021).", "Spin–orbit coupling is left out, which can move the gradients at and beside Pt. In our tests it moved some heavy elements' by next to nothing, and Bi's in Bi₂Se₃ by over half.", "We haven't compared a gradient at Pt with measurement, so the known error doesn't cover it.", "The gradients are those of the magnetic state, whose order, uneven filling of the orbitals or slight distortion can give a site a gradient or an asymmetry that the structure's symmetry forbids. Where it makes a site's atoms differ, the largest is given. An NQR line leaves out the hyperfine field of that order, which would split it.", "The remaining notes are on the crystal's structure and ground state.", "r²SCAN can give a metal moments that are too large, or that the real one lacks, and can choose the wrong order."], "caution": "Some of these results are doubtful; see the notes after them.", "structure": {"cell": {"a": 3.278, "c": 6.921}, "sites": [["Zr", "2g", 0, 0, 0.2515], ["Mn", "1c", 0.5, 0.5, 0], ["Pt", "1d", 0.5, 0.5, 0.5]], "relaxed_in": "r²SCAN", "starting_structure": "a calculated one from the Alexandria database"}, "values": {"sites": {"Zr": {"Vzz_1e21_V_per_m2": -0.09, "asymmetry": 0.0, "isotope": "91Zr", "quadrupole_coupling_size_MHz": 0.4, "highest_NQR_line_MHz": 0.12}, "Mn": {"Vzz_1e21_V_per_m2": 1.81, "asymmetry": 0.0, "isotope": "55Mn", "quadrupole_coupling_size_MHz": 14.4, "highest_NQR_line_MHz": 4.33}, "Pt": {"Vzz_1e21_V_per_m2": -18.1, "asymmetry": 0.0, "Vzz_axis": "along c"}}}, "ground_state": {"method": "r²SCAN", "program": "dft", "energy_above_hull_meV_per_atom": 116, "magnetic_order": "antiferromagnetic"}, "notes_on_the_results": {"notes": ["By Löwdin's projections in the DFT code, Pt's d orbitals hold 8.96 electrons, and dxy + dx²−y² − (dxz + dyz)/2 − dz² is +0.04, with z along the axis of Vzz. These counts move charge from anions to cations, so they compare only between sites with like neighbours, and to about 0.03 electron. A positive imbalance makes Vzz more positive, but uneven p orbitals, which aren't counted, often outweigh it.", "The gradient at Pt is what is left of large parts that cancel.", "At Zr and Mn, a coarser mesh of k-points may change the gradient by up to a quarter, or by 0.04 × 10²¹ V/m² where it is small.", "The remaining notes are on the crystal's structure and ground state.", "Against the structure on which the magnetic orders were first compared, the lowest one's relaxation strains the crystal by up to 2.4%."]}, "run_times": {"this_property": ["r²SCAN single point with electric field gradients (8 atoms, 2,592 k-points, spin-polarised): 1.9 min on 16 vCPUs (Intel Xeon).", "r²SCAN single point with electric field gradients on a coarser k-mesh as a check (8 atoms, 1,200 k-points, spin-polarised): 2.0 min on 4 vCPUs (Intel Xeon).", "r²SCAN single point (8 atoms, 576 k-points, spin-polarised): 2.7 min on 4 vCPUs (Intel Xeon).", "Together these used 49 vCPU-minutes."]}}